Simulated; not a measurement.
{"formula": "BiAsS3", "space_group": "Pnma", "property": "surface energy and band edges", "of": {"face": "(0 0 1)", "termination": "S, with Bi at 0.93 Å beneath it as cut"}, "method": {"name": "r²SCAN+rVV10 on a slab, with HSE06 for the band edges that are marked so", "program": "dft", "known_error": "In our tests on ten faces, ionisation energies were on average 0.4 eV off in HSE06 and 0.8 in r²SCAN, and up to 1.1 and 1.7 too low (MgO), and seven faces' affinities 0.3 and 0.4 eV off on average, and up to 0.9 and 1.2; the surface energy is untested."}, "notes": ["Layers, chains or molecules can stay where the learned potential left them, with forces under the limit, so the outer atoms' moves are unsure.", "The cut breaks only long contacts, 5.6 Bi–S (3.10 Å) per nm², for the two new faces together.", "The slab is bare and stoichiometric. A learned potential (PET-OMat) chose its cut and starting positions, from which r²SCAN+rVV10 relaxed it, with its middle held. A reconstruction may have been missed.", "The remaining notes are on the crystal's structure and ground state.", "With spin–orbit coupling a gap in r²SCAN+rVV10 is usually too narrow, so it needn't be nearer the real one than the gap without."], "caution": "The crystal's structure or ground state is in some doubt; see the notes after the results.", "structure": {"cell": {"a": 9.406, "b": 3.783, "c": 13.197}, "sites": [["Bi", "4c", 0.0041, 0.25, 0.1391], ["As", "4c", 0.1549, 0.25, 0.5696], ["S", "4c", 0.1611, 0.25, 0.973], ["S", "4c", 0.3028, 0.25, 0.7099], ["S", "4c", 0.4859, 0.25, 0.1263]], "relaxed_in": "r²SCAN+rVV10", "starting_structure": "a calculated one from the Alexandria database", "slab": {"atoms": 40, "thickness_A": 26.4, "surface_cell": {"a": 3.78, "b": 9.41, "gamma": 90.0}}}, "values": {"surface_energy_J_per_m2": 0.3, "ionisation_energy_eV": 5.61, "electron_affinity_eV": 4.6, "ionisation_energy_hse06_eV": 5.82, "electron_affinity_hse06_eV": 4.41, "gap_at_face_eV": 1.01, "tensile_surface_stress_averaged_over_directions_N_per_m": 0.2, "outer_atoms_move_out_from_slab_middle_A": {"S": 0.02}}, "ground_state": {"method": "r²SCAN+rVV10", "program": "dft", "energy_above_hull_meV_per_atom": 49, "magnetic_order": "none"}, "notes_on_the_results": {"notes": ["The values leave out spin–orbit coupling, which takes the crystal's gap from 1.01 to 0.90 eV, and can move both band edges.", "The remaining notes are on the crystal's structure and ground state.", "Spin–orbit coupling narrows the gap in r²SCAN+rVV10 little, if at all. In our tests on such compounds of Pb, Bi or Po, that gap was typically 20 to 30% narrower than HSE06's, which may itself be too wide."]}, "run_times": {"this_property": ["The learned potential PET-OMat, first guess at the structure, which DFT may not use (20 atoms): 12 s on 4 vCPUs (AMD EPYC).", "The learned potential PET-OMat, screening and relaxations of candidate slabs, 3 runs (at most 128 atoms): from 72 s (1 face) to 8.3 min (14 faces) on 16 vCPUs (AMD EPYC), summing to 11 min.", "r²SCAN+rVV10 relaxation in a fixed cell, 6 runs (cell with vacuum): from 17 s (20 atoms, 10 k-points, 8 steps) to 91 s (60 atoms, 10 k-points, 8 steps) on 16 vCPUs (AMD EPYC), summing to 5.1 min.", "r²SCAN+rVV10 single point, 5 runs: from 17 s (20 atoms, 36 k-points) to 35 s (40 atoms, 4 k-points, cell with vacuum) on 4 vCPUs (AMD EPYC), summing to 1.9 min.", "r²SCAN+rVV10 single point, 7 runs: from 12 s (20 atoms, 80 k-points) to 40 s (60 atoms, 16 k-points, cell with vacuum) on 16 vCPUs (AMD EPYC), summing to 2.8 min.", "r²SCAN+rVV10 single point with band energies, 3 runs (bands at 21 k-points, cell with vacuum): from 49 s (40 atoms, 18 k-points) to 99 s (60 atoms, 16 k-points) on 16 vCPUs (AMD EPYC), summing to 4.1 min.", "r²SCAN+rVV10 single point with band energies, 2 runs (20 atoms, bands at 1 k-point): 11 s (24 k-points) and 16 s (32 k-points) on 4 vCPUs (AMD EPYC).", "HSE06 single point with band energies (20 atoms, 32 k-points, bands at 7 k-points): 34 s on 32 vCPUs (AMD EPYC).", "HSE06 single point, 3 runs (cell with vacuum): from 32 s (20 atoms, 8 k-points) to 1.7 min (40 atoms, 5 k-points) on 16 vCPUs (AMD EPYC), summing to 3.5 min.", "Together these used 7.6 vCPU-hours.", "These runs were for 3 cuts of its faces together."]}}